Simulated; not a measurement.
{"formula": "Ti3Zn5", "space_group": "Cmmm", "property": "Bader charges", "method": {"name": "r²SCAN, with Bader's analysis of the density", "program": "our DFT code", "known_error": "In our tests on over 100 crystals, our DFT code's and VASP's mean charges of an element differed by 0.01 e in the median, and by about 0.3 e at most, in perchlorates, where our DFT code's match a calculation with all the electrons."}, "notes": ["Sites are numbered by element in the order of the structure's list, and are given only where an element's atoms differ by 0.05 e or more.", "A Bader charge is not an oxidation state: in a salt it's usually smaller, and in an alloy it also counts how the atoms share the space.", "Our own script averages the atoms' charges, and gives any maximum of the density on a bond between two like atoms of a non-metal or metalloid to those atoms.", "Electrons between the atoms, as in an electride, count as an atom's unless the density has a maximum there.", "The remaining notes are on the crystal's structure and ground state.", "r²SCAN can give a metal moments that are too large, or that the real one lacks, and can choose the wrong order."], "structure": {"cell": {"a": 7.886, "b": 7.815, "c": 3.917}, "sites": [["Ti", "2a", 0, 0, 0], ["Ti", "4j", 0, 0.2503, 0.5], ["Zn", "2b", 0.5, 0, 0], ["Zn", "4e", 0.25, 0.25, 0], ["Zn", "4h", 0.2486, 0, 0.5]], "relaxed_in": "r²SCAN", "starting_structure": "a calculated one from the Alexandria database"}, "values": {"mean_charges_e": {"Ti": 1.04, "Zn": -0.62}, "charges_of_unlike_sites_e": {"Ti1": 0.94, "Ti2": 1.09, "Zn1": -0.33, "Zn2": -0.71, "Zn3": -0.69}, "mean_basin_volumes_Å3": {"Ti": 12.0, "Zn": 17.0}}, "ground_state": {"method": "r²SCAN", "program": "our DFT code", "energy_above_hull_meV_per_atom": 83, "magnetic_order": "antiferromagnetic"}, "run_times": {"this_property": ["Our DFT code, r²SCAN single point with Bader charges, 2 runs (16 atoms, 448 k-points, spin-polarised): 2.0 to 8.0 min each on 16 vCPUs (Intel Xeon)."]}}